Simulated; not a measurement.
{"formula": "ScZrPdCu", "space_group": "F-43m", "property": "orbital make-up of the electronic states", "method": {"name": "r²SCAN, with Löwdin's projections of the states", "program": "our DFT code", "known_error": "In our tests on 61 crystals, our DFT code and VASP agreed within 0.05 eV on a centre and 1 point on a share nine times in ten, but another choice of orbitals often changes a share by 10 to 60% of itself, and typically moves a centre by 0.1 eV, or by 0.3 for an early metal's d and 0.7 for a metal's p."}, "notes": ["Our DFT code projects the states on free atoms' orbitals, made orthogonal by Löwdin's method, and our own script averages over energy, so counts and shares are approximate.", "A shell's centre is the mean energy of the middle 80% of its filled states, over all its element's atoms, and its marks are the means around their 10% and 90% points. Its count includes its share of the bonds, so a formally empty shell has one too.", "Energies are from the Fermi level, and states are counted down to −12 eV, or −17 for Sc 3d and Zr 4d. A shell may have gaps between its marks, so its centre is a mean and needn't be a level. Weight in a distant band can pull a mark far out, and the centre too.", "Densities of states are of both spins, and are converged to about 5%, except beside narrow peaks and in dips. Those at the Fermi level are averaged over about 0.1 eV, so beside a steep edge they take in its tail.", "The rest of the states lies in shells that aren't named, such as most elements' outer s, or in no orbital, as between the atoms. Most metals' empty p shells aren't projected on, so their neighbours' counts and shares take in part of that weight.", "The d shell of Sc is wide enough to take in part of the neighbours' states, so its weight in the filled states and at the Fermi level can be too high."], "values": {"filled_shells": {"Sc 3d": {"electrons_per_atom": 1.8, "centre_eV": -2.29, "lower_mark_eV": -4.5, "upper_mark_eV": -0.3}, "Zr 4d": {"electrons_per_atom": 3.2, "centre_eV": -2.26, "lower_mark_eV": -4.6, "upper_mark_eV": -0.3}, "Pd 4d": {"electrons_per_atom": 9.2, "centre_eV": -3.94, "lower_mark_eV": -4.6, "upper_mark_eV": -2.7}, "Cu 3d": {"electrons_per_atom": 9.7, "centre_eV": -3.34, "lower_mark_eV": -4.1, "upper_mark_eV": -2.6}}, "states_at_the_fermi_level_per_eV_per_atom": 0.82, "mean_states_per_eV_per_atom_in_ranges_from_the_fermi_level": {"−1.5 to 0 eV": 0.61, "−0.3 to 0 eV": 0.73, "0 to 0.3 eV": 0.95, "0 to 1.5 eV": 1.08}, "shares_at_the_fermi_level_percent": {"Zr 4d": 44, "Sc 3d": 25, "Pd 4d": 7, "Cu 3d": 4, "the rest": 20}, "states_at_the_fermi_level_per_eV_per_atom_of_its_element": {"Sc 3d": 0.82, "Zr 4d": 1.45, "Pd 4d": 0.23, "Cu 3d": 0.13}}, "structure": {"cell": {"a": 6.577}, "sites": [["Sc", "4a", 0, 0, 0], ["Zr", "4b", 0.5, 0.5, 0.5], ["Pd", "4c", 0.25, 0.25, 0.25], ["Cu", "4d", 0.75, 0.75, 0.75]], "relaxed_in": "r²SCAN", "starting_structure": "a calculated one from the Open Quantum Materials Database"}, "ground_state": {"method": "r²SCAN", "program": "our DFT code", "energy_above_hull_meV_per_atom": 85, "magnetic_order": "none"}, "notes_on_the_results": {"notes": ["Within 1.5 eV of the Fermi level the density of states, per eV and atom and averaged over about 0.1 eV, is highest (1.53) at +0.65 eV. It stays above half of that from −0.03 to +0.83 eV. Within 1.5 eV of the Fermi level it is lowest (0.41) at the lower end of that range."]}, "run_times": {"this_property": ["Our DFT code, r²SCAN single point with density of states (4 atoms, 9×9×9 k-mesh, 17×17×17 k-mesh for the density of states): 23 s on 4 vCPUs (Intel Xeon)."]}}